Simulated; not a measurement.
{"material": "Al on ZnO(000-1)", "family": "contacts to zinc oxide and gallium oxide", "design": {"semiconductor": "ZnO", "face": "(000-1)", "contact": "Al"}, "name": "Al on ZnO(000-1)", "semiconductor": "ZnO", "semiconductor_face": "(000-1)", "contact": "Al", "contact_structure": "fcc", "contact_space_group": "Fm-3m", "spin": "none, so any magnetic order is left out", "terminating_element": null, "segregated_element": null, "method": "Periodic cells of alternating semiconductor and contact, each with two interfaces and its own orientation of the contact, which takes the strain. The learned potential PET-MAD chose each cell's endings and arrangement. Our DFT code then relaxed all but the semiconductor's middle in r²SCAN (PAW, 480 eV). A barrier joins r²SCAN's Fermi level to the bulk's HSE06 band edges through the electrostatic potential in that middle, with spin–orbit coupling in the valence edge. It is the named face's, and the interface energy is the mean of that face's and the opposite one's. The interface energy is against the bulk semiconductor and the strained contact, whose strain energy is the learned potential's, at the chemical potentials given, which are in the middle of any range that is left free, and against the pure element for any added atoms. That with no reservoir has each cell at the potentials that favour it least, of those that the two crystals allow. A relaxation has settled once its forces are under 0.12 eV/Å and the next step promises under 0.03 eV, or once they are under 0.35 eV/Å and two steps have gained under 0.03 eV.", "check_against_measurements": {"summary": "This method failed its comparison with measurements on such contacts. Against published electron barriers of 28 contacts on ZnO and β-Ga₂O₃, it was 0.57 eV off (root mean square), and 0.28 eV too low on average. The difference between two contacts was 0.75 eV off, which is worse than the 0.25 eV of predicting none, as it makes barriers vary with the metal far more than measured ones do. Compounds and interface energies are unchecked. That comparison came before the search was made to favour stoichiometric faces, and a rerun of most of its cases was still worse than predicting none. The calculated gaps of ZnO and β-Ga₂O₃ are only 2.50 and 4.19 eV, against a measured 3.35 (as quoted in Allen's thesis, University of Canterbury, 2008) and 4.88 (as quoted by Mock et al., Physical Review B 96, 245205, 2017), so hole barriers are probably too low. So these values are this method's, and aren't known to be a real contact's.", "properties": {}}, "notes": ["on this polar face the barrier is rough, as the potential's slope in the semiconductor's middle is followed in a straight line to the face", "every interface is clean and at 0 K; the search lets the outer 3 to 4 Å of each crystal mix, which for a reactive metal can take up most or all of the contact, as that may be only 11 Å thick", "the search is short and can miss the lowest arrangement, and the barriers have no image lowering or band bending", "the k-mesh is shifted to leave out the zone's centre, so states at a band's very edge aren't sampled; a negative barrier means that the Fermi level lies in the band, and its size is rough", "VASP supplied the band edges' small steps from the k-mesh to the true extrema, and the spin–orbit shift", "in choosing the cells, any more or less O than a stoichiometric face has was priced at whichever end of the semiconductor's range of chemical potentials favours it least", "the search could add or remove outer atoms, so the element that meets the contact needn't be the one that usually ends this face"], "caution": "Some of these results are doubtful; see the notes after them.", "electron_barrier_eV": -0.4, "hole_barrier_eV": 2.9, "hse06_band_gap_eV": 2.5, "interface_energy_J_per_m2": -6.06, "interface_energy_with_no_reservoir_J_per_m2": -3.18, "values_are": "means over the cells", "cells_without_a_result": 0, "barrier_standard_error_eV": 0.27, "barrier_standard_error_is": "from the 0.27 eV by which such a contact's cells usually scatter", "chemical_potentials_against_the_elements_eV": {"Zn": -1.64, "O": -1.64, "Al": 0.0}, "cells": [{"contact_face": "(111)", "contact_strains_percent": [-0.7, -0.7], "area_angstrom2": 27.3, "formula": "Al23O30Zn24", "electron_barrier_eV": -0.4, "hole_barrier_eV": 2.9, "interface_energy_J_per_m2": -6.06, "rough_electron_barrier_at_the_opposite_face_eV": 0.47, "depth_of_the_deepest_atom_whose_bonding_differs_from_the_bulks_angstrom": 5.2, "k_mesh": [6, 6, 1], "largest_force_eV_per_angstrom": 0.046, "relaxation_settled": true, "thickest_mixed_layer_angstrom": 2.0, "contact_atoms": 23, "contact_atoms_over_3.6_angstrom_from_the_semiconductors": 8, "structure_from_the_learned_potential": {"lattice_angstrom": [[4.858, 2.805, 0.0], [-4.858, 2.805, 0.0], [-1.947, 0.496, 36.987]], "species": ["Al", "Al", "Al", "Al", "Al", "Al", "Al", "O", "O", "O", "O", "Al", "Al", "O", "O", "O", "Zn", "Zn", "Zn", "Zn", "Zn", "Zn", "O", "O", "O", "Zn", "Zn", "Zn", "O", "O", "O", "Zn", "Zn", "Zn", "O", "O", "O", "Zn", "Zn", "Zn", "O", "O", "O", "Zn", "Zn", "Zn", "O", "O", "O", "Zn", "Zn", "Zn", "O", "O", "O", "Zn", "Zn", "Zn", "O", "O", "O", "Al", "Al", "O", "O", "Al", "Al", "Al", "Al", "Al", "Al", "Al", "Al", "Al", "Al", "Al", "Al"], "cartesian_positions_angstrom": [[-0.484, 1.838, -14.713], [1.954, 3.221, -14.747], [-2.903, 3.257, -14.737], [-0.505, 4.639, -14.742], [-2.062, 1.815, -12.373], [0.298, 3.211, -12.368], [-4.527, 3.272, -12.371], [1.172, 1.85, -11.612], [3.571, 3.197, -11.622], [-1.323, 3.254, -11.617], [1.143, 4.636, -11.524], [-2.099, 4.644, -10.528], [1.15, 4.627, -9.679], [-0.562, 4.553, -9.335], [-2.914, 3.337, -9.317], [2.067, 3.185, -9.328], [1.084, 1.779, -7.895], [-1.228, 3.138, -8.028], [-1.288, 0.417, -7.872], [-1.609, 2.835, -5.555], [-0.03, 0.008, -5.579], [1.666, 2.78, -5.645], [1.598, 0.908, -4.906], [-1.633, 0.967, -4.901], [0.049, 3.746, -4.94], [1.619, 0.935, -2.929], [-1.619, 0.935, -2.929], [0.0, 3.74, -2.929], [-1.619, 2.805, -2.296], [0.0, 0.0, -2.296], [1.619, 2.805, -2.296], [-1.619, 2.805, -0.316], [0.0, 0.0, -0.316], [1.619, 2.805, -0.316], [1.619, 0.935, 0.316], [-1.619, 0.935, 0.316], [0.0, 3.74, 0.316], [1.619, 0.935, 2.296], [-1.619, 0.935, 2.296], [0.0, 3.74, 2.296], [-1.619, 2.805, 2.929], [0.0, 0.0, 2.929], [1.619, 2.805, 2.929], [-1.622, 2.801, 4.897], [0.0, -0.003, 4.899], [1.618, 2.799, 4.897], [1.619, 0.932, 5.548], [-1.621, 0.932, 5.539], [-0.002, 3.736, 5.539], [3.234, 3.732, 7.502], [-0.003, 3.73, 7.502], [-3.237, 3.734, 7.512], [-0.009, 5.598, 8.154], [-1.612, 2.791, 8.166], [1.616, 2.809, 8.167], [-4.783, 2.836, 10.097], [-1.691, 2.823, 10.116], [1.61, 2.717, 10.117], [-3.238, 3.729, 10.776], [3.246, 3.709, 10.812], [-0.015, 3.744, 10.813], [-0.053, 3.818, 12.585], [3.289, 3.642, 12.583], [1.617, 3.723, 13.185], [-0.824, 2.333, 13.187], [1.605, 3.728, 15.068], [-0.815, 2.341, 15.068], [-0.811, 5.128, 15.016], [1.606, 0.923, 15.456], [-1.595, 3.747, 17.612], [0.796, 2.353, 17.618], [-4.076, 2.311, 17.616], [-1.621, 0.93, 17.53], [1.624, 0.928, 19.919], [-0.819, 2.324, 19.924], [4.049, 2.338, 19.981], [1.636, 3.741, 19.927]]}, "structure_relaxed_in_r2scan": {"lattice_angstrom": [[4.858, 2.805, 0.0], [-4.858, 2.805, 0.0], [-1.895, 0.452, 36.921]], "species": ["Al", "Al", "Al", "Al", "Al", "Al", "Al", "O", "O", "O", "O", "Al", "Al", "O", "O", "O", "Zn", "Zn", "Zn", "Zn", "Zn", "Zn", "O", "O", "O", "Zn", "Zn", "Zn", "O", "O", "O", "Zn", "Zn", "Zn", "O", "O", "O", "Zn", "Zn", "Zn", "O", "O", "O", "Zn", "Zn", "Zn", "O", "O", "O", "Zn", "Zn", "Zn", "O", "O", "O", "Zn", "Zn", "Zn", "O", "O", "O", "Al", "Al", "O", "O", "Al", "Al", "Al", "Al", "Al", "Al", "Al", "Al", "Al", "Al", "Al", "Al"], "cartesian_positions_angstrom": [[-0.52, 1.85, -14.695], [1.911, 3.259, -14.731], [-2.943, 3.274, -14.745], [-0.524, 4.658, -14.76], [-2.088, 1.806, -12.366], [0.258, 3.189, -12.366], [-4.583, 3.285, -12.352], [1.133, 1.842, -11.598], [3.524, 3.19, -11.603], [-1.364, 3.258, -11.632], [1.099, 4.632, -11.55], [-2.145, 4.638, -10.517], [1.094, 4.607, -9.674], [-0.619, 4.546, -9.346], [-2.949, 3.312, -9.334], [1.998, 3.159, -9.329], [1.041, 1.734, -7.875], [-1.3, 3.124, -8.046], [-1.377, 0.369, -7.816], [-1.574, 2.826, -5.548], [0.035, 0.007, -5.604], [1.709, 2.796, -5.656], [1.646, 0.919, -4.892], [-1.58, 0.962, -4.887], [0.079, 3.743, -4.93], [1.619, 0.935, -2.929], [-1.619, 0.935, -2.929], [0.0, 3.74, -2.929], [-1.619, 2.805, -2.296], [0.0, 0.0, -2.296], [1.619, 2.805, -2.296], [-1.619, 2.805, -0.316], [0.0, 0.0, -0.316], [1.619, 2.805, -0.316], [1.619, 0.935, 0.316], [-1.619, 0.935, 0.316], [0.0, 3.74, 0.316], [1.619, 0.935, 2.296], [-1.619, 0.935, 2.296], [0.0, 3.74, 2.296], [-1.619, 2.805, 2.929], [0.0, 0.0, 2.929], [1.619, 2.805, 2.929], [-1.628, 2.804, 4.899], [-0.002, -0.0, 4.902], [1.615, 2.799, 4.9], [1.615, 0.933, 5.56], [-1.625, 0.933, 5.54], [-0.005, 3.736, 5.539], [3.225, 3.737, 7.505], [-0.012, 3.732, 7.502], [-3.244, 3.738, 7.531], [-0.021, 5.599, 8.152], [-1.617, 2.793, 8.173], [1.606, 2.816, 8.171], [-4.812, 2.833, 10.104], [-1.694, 2.824, 10.136], [1.589, 2.737, 10.133], [-3.256, 3.735, 10.736], [3.227, 3.716, 10.819], [-0.028, 3.751, 10.832], [-0.077, 3.858, 12.611], [3.294, 3.624, 12.595], [1.613, 3.76, 13.19], [-0.834, 2.339, 13.18], [1.595, 3.714, 15.053], [-0.803, 2.344, 15.043], [-0.82, 5.122, 15.094], [1.614, 0.944, 15.382], [-1.591, 3.733, 17.591], [0.821, 2.351, 17.564], [-4.038, 2.32, 17.571], [-1.607, 0.942, 17.536], [1.63, 0.923, 19.876], [-0.806, 2.316, 19.905], [4.062, 2.321, 19.936], [1.642, 3.723, 19.897]]}}], "notes_on_the_results": {"notes": ["in cell 1 the two interfaces together hold much more O than the semiconductor's formula gives, as the search could add and remove atoms; a real contact with less O to draw on could have another barrier", "at electron barriers under 0.37 eV the Fermi level is inside r²SCAN's own conduction band, whose electrons may hold the barrier up", "in its cell the two crystals have mixed, so the interface isn't abrupt: the barrier there is that of the mixed layer found, and not of the contact's own crystal and face, and the interface energy includes the heat of that reaction, as far as this thin cell and short search let it go", "the search could add or remove atoms at the chemical potentials given, as if from a reservoir, and the interface energy includes what that gained; had the two crystals been their only source, with pure elements left over, the same cells would give −3.18 J/m², or less if those elements reacted in turn"]}, "run_times": ["structure search with the learned potential PET-MAD, 5 runs (77 to 187 atoms): 352 to 814 s each on 16 vCPUs (AMD EPYC, Intel Xeon).", "r²SCAN relaxation in our DFT code (77 atoms): 111 s on 16 vCPUs (AMD EPYC).", "r²SCAN single point in our DFT code (77 atoms): 127 s on 16 vCPUs (AMD EPYC)."]}